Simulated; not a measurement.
{"formula": "Pd2Ge", "space_group": "P-62m", "property": "optical response and colour of a metal", "method": {"name": "r²SCAN", "program": "dft", "known_error": "In our tests on 21 metals, its reflectance near 633 nm missed the measured one by 4 percentage points in the median, but by 19 to 28 in copper, TiN and AuAl₂, and in an earlier test by 38 in VN."}, "notes": ["The spectrum is that of independent particles, without local fields or spin–orbit coupling. The free electrons' damping isn't calculated, but taken as 0.1 eV. The transitions between bands are smeared by 0.1 eV, and their lifetimes, which would smooth peaks and dips, are left out.", "A reflectance is a flat surface's at normal incidence, and the colour is that of its mirror reflection in daylight. They and ε are means over polarisations. The film is free-standing and has that mean ε, and the sunlight is AM1.5G. The sphere is far smaller than the wavelength, and a value for a range is a mean over photon energy.", "The lowest plasmon is taken as the first energy at which ε₁ rises through zero with an ε₂ under 2, or under 5 if that zero is sharp. The strongest peak of energy loss can lie far higher. Over 8 eV ε₁ often grazes zero, so the plasmon can be many eV wide, and another zero could have counted. Its energy hasn't been tested against measurement."], "caution": "The crystal's structure or ground state is in some doubt; see the notes after the results.", "values": {"unscreened_plasma_energy_of_free_electrons_eV": 4.89, "least_unscreened_plasma_energy_over_polarisations_eV": 4.55, "polarisation_of_plasmon_and_onset": "along c", "lowest_plasmon_eV": 15.94, "interband_onset_eV": null, "reflectance_percent": {"450 nm": 54, "550 nm": 59, "633 nm": 54, "650 nm": 53}, "permittivity_at_633_nm": {"ε1": 6.1, "ε2": 24}, "interband_ε2": {"0.5 eV": 27, "0.75 eV": 17, "1 eV": 17, "1.25 eV": 22, "1.5 eV": 22, "2 eV": 25, "3 eV": 12, "5 eV": 7.7}, "colour_CIELAB": {"L*": 81, "a*": -5, "b*": 3, "C*": 5}, "sunlight_absorbed_by_an_opaque_piece_percent": 43, "daylight_through_a_10_nm_film_percent": 18, "width_of_hyperbolic_range_eV": 0.0, "absorption_of_a_small_sphere_in_water_um2_per_um3": {"400 to 700 nm": 15, "700 to 1350 nm": 5.9}, "mean_interband_ε2_from_800_to_2500_nm": 20}, "structure": {"cell": {"a": 6.66, "c": 3.526}, "sites": [["Pd", "3f", 0.3935, 0, 0], ["Pd", "3g", 0.7333, 0, 0.5], ["Ge", "1a", 0, 0, 0], ["Ge", "2d", "1/3", "2/3", 0.5]], "relaxed_in": "r²SCAN", "starting_structure": "a calculated one from the Materials Project"}, "ground_state": {"method": "r²SCAN", "program": "dft", "energy_above_hull_meV_per_atom": 0, "magnetic_order": "none"}, "notes_on_the_results": {"notes": ["The free electrons' plasma energy is 4.89 eV (4.6 across c and 5.5 along c). The plasmon is given for light polarised along c, where the crystal conducts best. That polarisation's ε₁ first rises through zero at 1.05 eV, but with an ε₂ of 11 that is too damped to count as a plasmon. The lowest zero that is sharp, or has little loss, is the plasmon at 15.94 eV.", "Up to 8 eV, the mean ε₂ of the transitions between bands has a local peak of 26 at 2.2 eV. For light polarised along c, the ε₂ of the transitions between bands is already over 1 at 0.3 eV, the lowest energy that is looked at, so no onset is given. A clear window, in which it stays under 1 just above the plasmon, is looked for only where the plasmon lies under 5 eV.", "The absorption of a small sphere of it in water has no strong, clear peak between 0.5 and 5 eV, but rises to 61 μm² per μm³ by 5 eV. The sphere's plasmon needs ε₁ near −3.5 and a small ε₂.", "From 4.05 eV to 5.04 eV, ε₁ is negative for one polarisation and positive for another, and that is the widest of several such stretches. But to count as hyperbolic it has to be larger in size than ε₂ in both, and no such range is 0.05 eV wide. Within that stretch it comes nearest at 4.87 eV, where ε is −0.83 + 7.8i across c and 0.90 + 8.4i along c.", "The remaining notes are on the crystal's structure and ground state.", "Learned potentials relaxed some other structures of this formula and put them higher, and DFT didn't calculate them, so one may still be lower."]}, "run_times": {"this_property": ["r²SCAN single point with independent-particle optics (9 atoms, 588 k-points, 72 empty bands): 24 min on 4 vCPUs (AMD EPYC)."]}}